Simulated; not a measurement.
{"formula": "KCrF3", "space_group": "I4/mcm", "property": "magnetic ground state among collinear orders", "method": {"name": "r²SCAN+U (U = 1 eV on Cr)", "program": "dft", "known_error": "On oxides and halides with a U in our tests, it told rightly whether a magnet has a net moment or is an antiferromagnet in 158 of 184, missed measured ordered moments by 0.3 μB on average, and gave an order to 10 of 11 that really have none. Its competing phases and elements may have used any of our builds. Put on one zero, their energies agreed within 0.13 meV per atom in nine of ten, but about one magnetic run in fifty ended in another state."}, "notes": ["The moments are spins alone, and a site's is that within a sphere whose radius is about 0.4 of its atom's shortest bond.", "A label such as F2 counts that element's sites, in the structure's order.", "In our tests on five chlorides and bromides, the gap in r²SCAN with a U was up to 1.5 eV too narrow. We have tested no fluoride, whose gap may be several eV too narrow."], "caution": "Some of these results are doubtful; see the notes after them.", "structure": {"cell": {"a": 6.055, "c": 8.004}, "sites": [["K", "4a", 0, 0, 0.25], ["Cr", "4d", 0, 0.5, 0], ["F", "4b", 0, 0.5, 0.25], ["F", "8h", 0.2297, 0.7297, 0]], "relaxed_in": "r²SCAN+U (U = 1 eV on Cr)", "starting_structure": "a measured one from the Crystallography Open Database"}, "values": {"magnetic_order": "antiferromagnetic", "kind_of_order_is_decided_in_this_method": true, "net_moment_μB_per_formula_unit": 0.0, "site_moments_μB": {"Cr": [3.1, -3.1], "F2": [0.03, -0.03]}, "list_of_orders": [{"order": "the ground state's order (spins opposed in all of the Cr–Cr pairs at 4.02 Å and none at 4.27 Å)", "energy_meV_per_magnetic_atom": -2.8}, {"order": "parallel spins", "energy_meV_per_magnetic_atom": 0}, {"order": "spins opposed in half of the Cr–Cr pairs at 4.02 Å and half at 4.27 Å", "energy_meV_per_magnetic_atom": 16.6}, {"order": "spins opposed in all of the Cr–Cr pairs at 4.02 Å and half at 4.27 Å", "energy_meV_per_magnetic_atom": 17.1}, {"order": "spins opposed in all of the Cr–Cr pairs at 4.02 Å and all at 4.27 Å", "energy_meV_per_magnetic_atom": 35}]}, "ground_state": {"method": "r²SCAN+U", "program": "dft", "energy_above_hull_meV_per_atom": 46}, "notes_on_the_results": {"notes": ["By their coarse meshes of k-points, the list's energies can be several meV off.", "The lowest calculated mixture of competing phases rests on the fitted energy of Cr, with which that metal's compounds are usually off by 0.1 eV for each of its atoms, and seldom by over 0.3. Alloys and other metal-rich compounds of Cr are left out in r²SCAN+U, and one of them might lower the mixture.", "Spins are opposed in all of the Cr–Cr pairs at 4.00 Å and in none at 4.28 Å. The spins form alternating (001) layers, 4.0 Å apart. The pairs that F bridges at over 140° are Cr–F–Cr at 4.00 Å (180°), all opposed; and Cr–F–Cr at 4.28 Å (180°), all parallel.", "This is the lowest state found from seven collinear starts. The list's distances and energies, per Cr, are from rougher runs with fewer k-points, on the structure relaxed from parallel spins. With the two compared states relaxed and with the full k-points, this state lies 3.6 meV per Cr below parallel spins. The list leaves out further states, from +19.2 up.", "The electrons with a U may settle in several states, and this is the lowest that a search found in this cell."]}}